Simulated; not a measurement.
{"formula": "CsF", "space_group": "Fm-3m", "property": "the elastic constants, and the bulk, shear and Young's moduli", "method": {"name": "small strains, starting from the crystal as relaxed in optB88-vdW", "program": "VASP 6.6.1", "run_in": "optB88-vdW", "as_run": ["VASP strained the relaxed crystal, in optB88-vdW."], "in_general": "The cell is strained slightly along each independent direction, its atoms are relaxed, and the elastic constants are read from the stresses, in the ground state's own method and magnetic order. The moduli are Hill's means for a dense polycrystal at 0 K. They say how a perfect crystal gives at first, and nothing of when it yields or breaks. Our DFT code, VASP or ABINIT gives the forces and stresses, and our own scripts fit the constants to them. Outside our DFT code they also relax the atoms, and they correct VASP's stress for its cutoff."}, "notes": ["VASP strained the relaxed crystal, in optB88-vdW."], "values": {"bulk_modulus_in_GPa": 27, "shear_modulus_in_GPa": 11, "Young's_modulus_in_GPa": 29}, "structure": {"cell": {"a": 5.993}, "sites": [["Cs", "4a", 0, 0, 0], ["F", "4b", 0.5, 0.5, 0.5]], "relaxed_in": "optB88-vdW", "starting_structure": "a measured one from the Crystallography Open Database"}, "notes_on_the_results": {"notes": ["Elastic constants in GPa (atoms relaxed under strains of about 1%): C₁₁ = 55.4, C₁₂ = 12.9, C₄₄ = 6.9.", "A polycrystal, by Hill's mean: bulk modulus 27.1 GPa, shear modulus 11.1 GPa, Young's modulus 29.2 GPa, Poisson's ratio 0.32."]}, "run_times": {"this_calculation": ["The learned potential PET-OMat, finite-difference Hessian to precondition DFT's relaxation, 2 runs (2 atoms): 1 s each on 4 vCPUs (AMD EPYC).", "VASP, optB88-vdW relaxation in a fixed cell for the elastic constants, 2 runs (2 atoms, 7×7×7 k-mesh, 1 step): 20 to 29 s each on 16 vCPUs (Intel Xeon).", "Together these used 13 vCPU-minutes."]}}